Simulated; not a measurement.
{"material": "amorphous Si₆₂B₃₂Sr₆ oxide", "family": "silicate glasses and oxynitrides", "design": {"base": "Si", "second": "B", "second_percent": 32, "third": "Sr", "third_percent": 6, "fourth": null, "fourth_percent": 0, "nitrogen": 0}, "nominal_atomic_percent": {"B": 11.51, "O": 64.03, "Si": 22.3, "Sr": 2.16}, "method": "One cell of this glass, which learned potentials quenched from the melt and DFT then relaxed. One cell's values scatter about the glass's. Springs kept the hot anions from pairing. So fast a quench leaves more disorder than a real glass has, and the composition may really crystallise or unmix. VASP then calculated the cells in r²SCAN+rVV10 at one k-point, without spin. A cell counts as relaxed if no force is over 0.15 eV/Å. A learned potential proposes how the ions follow a strain or a field, and directions in which it slides are pinned. That can leave one cell's modulus a fifth too high. The moduli are Voigt's averages, an upper bound. Neighbours are counted within 1.32 times the cation's usual distance to its three nearest anions, and their means are over the cations. The mean bond length averages each kind of bond's median. The formation energy is from the elements' crystals and molecules, whose runs had their own cutoff and k-meshes, with no correction. The electrons' responses are plain r²SCAN's. The spectrum is of independent electrons on a finer mesh, with the empty bands raised by HSE06's shift. Tauc's line is fitted where α is 30,000 to 200,000 per cm, and no gap is given where it ends well below the cells' lowest transitions. The index is at 633 nm, from ε∞ in a finite field, with that spectrum's dispersion.", "check_against_measurements": {"summary": "Against measurements on dense films and bulk glasses of oxides and oxynitrides, this method's mean error, and its root-mean-square error in a change, were: density 1% low and 5% (45 cases); Young's modulus 18% low and 21% (29 cases); index 1% high and 3% (34 cases); dielectric constant κ 3% low and 37% (76 cases); Tauc gap 13% low and 23% (31 cases, and 1 with no value). Over amorphous materials of all sorts, they were 1% high and 2% for 50 bond lengths, and 1% high and 13% for 53 coordination numbers. No formation energy or thermal conductivity was compared.", "properties": {"density": {"bar": "met", "least_change_taken_as_resolved": "12%"}, "Young's modulus": {"bar": "missed, with an error in a change of 21% (23% among films), against a bar of 11% and 64% for predicting no change", "least_change_taken_as_resolved": "26%"}, "refractive index": {"bar": "missed, with an error in a change of 4.1% among films, against a bar of 3.5% and 19% for predicting no change", "least_change_taken_as_resolved": "7%"}, "dielectric constant κ": {"bar": "missed, with an error in a change of 37% (45% among films), against a bar of 15% and 90% for predicting no change", "least_change_taken_as_resolved": "57%"}, "Tauc gap": {"bar": "missed, with an error in a change of 23%, against a bar of 9% and 39% for predicting no change", "least_change_taken_as_resolved": "26%"}, "mean bond length": {"bar": "missed, with an error in a change of 2.7% among films, against a bar of 2% and 22% for predicting no change", "least_change_taken_as_resolved": "4%"}, "mean coordination number": {"bar": "missed, with an error in a change of 13% (15% among films), against a bar of 10% and 69% for predicting no change", "least_change_taken_as_resolved": "17%"}}}, "atoms_in_the_cell": {"B": 12, "O": 67, "Si": 23, "Sr": 3}, "density_g_per_cm3": 2.354, "youngs_modulus_gpa": 48.672, "mean_coordination": 3.921, "mean_bond_length_angstrom": 1.699, "formation_energy_ev_per_atom": -2.869, "bulk_modulus_gpa": 33.626, "shear_modulus_gpa": 19.333, "failures": [], "structure_from_the_learned_potential": {"cubic_cell_side_angstrom": 11.446, "positions_angstrom": {"B": [[2.02, 6.541, 4.297], [7.341, 3.905, 8.18], [6.443, 2.387, 10.035], [0.765, 7.567, 6.13], [2.088, 1.56, 1.576], [10.97, 3.382, 4.082], [3.558, 1.109, 8.328], [3.733, 3.241, 5.283], [2.282, 11.127, 6.556], [7.858, 8.07, 1.933], [8.802, 1.181, 1.911], [4.306, 6.559, 4.743]], "O": [[7.136, 7.545, 0.88], [3.274, 0.617, 7.142], [4.11, 7.833, 5.149], [1.968, 5.454, 1.251], [8.176, 1.468, 0.681], [5.705, 5.66, 11.182], [4.897, 3.204, 4.59], [5.463, 5.846, 4.85], [0.427, 8.662, 5.401], [4.654, 9.744, 9.817], [2.572, 2.802, 4.755], [7.345, 3.167, 9.347], [5.317, 10.094, 5.867], [9.425, 11.404, 2.008], [8.739, 2.088, 2.868], [7.085, 10.504, 0.271], [10.408, 5.119, 9.622], [0.298, 0.701, 10.071], [3.753, 3.76, 6.565], [6.593, 1.058, 10.187], [2.387, 2.874, 1.374], [1.337, 7.066, 3.236], [4.873, 4.672, 8.83], [11.011, 9.878, 0.507], [5.779, 4.527, 2.497], [0.094, 2.231, 4.526], [11.337, 3.993, 2.9], [8.685, 6.34, 5.037], [9.969, 4.06, 0.589], [8.144, 6.003, 10.478], [8.238, 4.915, 8.039], [6.327, 7.72, 9.681], [2.791, 9.796, 6.362], [1.777, 10.032, 10.55], [2.19, 0.656, 0.532], [1.803, 1.1, 2.81], [8.971, 5.129, 2.722], [0.841, 3.772, 10.904], [10.264, 0.795, 7.847], [11.0, 6.295, 1.515], [9.949, 3.934, 4.852], [0.405, 7.417, 7.436], [4.619, 8.253, 7.653], [1.495, 6.567, 5.558], [11.422, 8.204, 9.924], [1.126, 11.06, 7.46], [5.567, 3.067, 10.871], [7.768, 11.091, 5.976], [9.014, 8.773, 1.731], [6.737, 9.736, 8.068], [11.138, 9.858, 3.109], [4.557, 2.099, 8.443], [7.419, 7.794, 3.204], [1.841, 0.274, 5.262], [10.089, 2.59, 9.845], [9.408, 8.784, 4.586], [2.975, 0.788, 9.563], [1.399, 7.99, 0.711], [10.618, 10.922, 5.575], [9.127, 0.12, 10.112], [7.369, 4.068, 4.57], [7.228, 8.399, 5.867], [3.345, 4.389, 10.856], [10.398, 9.613, 7.895], [6.441, 3.56, 7.201], [3.234, 5.934, 4.119], [9.448, 7.243, 8.474]], "Si": [[2.127, 4.117, 0.392], [6.837, 9.919, 6.439], [7.799, 0.261, 11.038], [4.867, 3.503, 7.687], [9.041, 5.842, 9.128], [8.123, 7.842, 4.685], [10.72, 3.871, 10.577], [1.762, 0.197, 10.448], [10.106, 9.96, 1.845], [5.548, 8.91, 8.834], [10.788, 9.561, 4.659], [10.369, 4.887, 1.938], [1.118, 6.745, 1.68], [4.863, 4.513, 10.432], [11.022, 10.928, 7.174], [8.715, 4.907, 4.346], [6.808, 6.856, 10.911], [0.66, 9.014, 11.137], [10.8, 8.147, 8.428], [4.18, 9.019, 6.273], [1.625, 1.553, 4.377], [10.286, 1.028, 9.465], [5.819, 4.445, 4.055]], "Sr": [[7.419, 3.808, 1.15], [8.834, 1.448, 5.238], [4.786, 11.089, 0.04]]}}, "structure_relaxed_by_dft": {"cubic_cell_side_angstrom": 11.418, "positions_angstrom": {"B": [[2.004, 6.492, 4.311], [7.337, 3.86, 8.099], [6.437, 2.354, 9.973], [0.742, 7.534, 6.137], [2.056, 1.555, 1.579], [10.93, 3.365, 4.079], [3.575, 1.105, 8.303], [3.693, 3.234, 5.244], [2.282, 11.093, 6.545], [7.863, 8.05, 1.936], [8.81, 1.198, 1.919], [4.294, 6.511, 4.75]], "O": [[7.157, 7.501, 0.886], [3.285, 0.603, 7.118], [4.083, 7.786, 5.158], [2.01, 5.463, 1.234], [8.172, 1.451, 0.687], [5.621, 5.713, 11.14], [4.854, 3.194, 4.539], [5.467, 5.821, 4.831], [0.455, 8.649, 5.412], [4.659, 9.774, 9.813], [2.529, 2.786, 4.728], [7.347, 3.051, 9.215], [5.294, 10.065, 5.821], [9.41, 11.382, 2.067], [8.77, 2.141, 2.848], [7.105, 10.443, 0.297], [10.384, 5.132, 9.604], [0.299, 0.7, 10.04], [3.725, 3.752, 6.529], [6.548, 1.027, 10.203], [2.361, 2.873, 1.407], [1.355, 7.041, 3.238], [4.866, 4.678, 8.78], [10.992, 9.898, 0.505], [5.766, 4.531, 2.458], [0.059, 2.202, 4.53], [11.31, 3.982, 2.903], [8.629, 6.31, 5.052], [9.933, 4.055, 0.589], [8.067, 5.924, 10.432], [8.241, 4.873, 7.992], [6.359, 7.765, 9.666], [2.779, 9.752, 6.367], [1.781, 10.008, 10.509], [2.183, 0.669, 0.523], [1.735, 1.075, 2.798], [8.947, 5.136, 2.722], [0.837, 3.772, 10.9], [10.238, 0.818, 7.815], [10.995, 6.27, 1.507], [9.916, 3.931, 4.852], [0.346, 7.385, 7.432], [4.642, 8.251, 7.65], [1.451, 6.517, 5.562], [11.365, 8.194, 9.917], [1.12, 11.044, 7.448], [5.621, 3.11, 10.81], [7.742, 11.083, 5.905], [9.021, 8.747, 1.735], [6.715, 9.791, 8.039], [11.138, 9.812, 3.103], [4.575, 2.101, 8.404], [7.408, 7.796, 3.21], [1.84, 0.249, 5.244], [10.065, 2.597, 9.82], [9.417, 8.727, 4.601], [2.982, 0.803, 9.533], [1.392, 7.996, 0.725], [10.591, 10.898, 5.554], [9.099, 0.126, 10.075], [7.339, 4.024, 4.535], [7.215, 8.395, 5.871], [3.341, 4.315, 10.81], [10.354, 9.608, 7.888], [6.414, 3.576, 7.118], [3.216, 5.868, 4.153], [9.369, 7.245, 8.478]], "Si": [[2.135, 4.103, 0.4], [6.817, 9.922, 6.407], [7.781, 0.245, 11.018], [4.853, 3.509, 7.637], [9.0, 5.814, 9.097], [8.106, 7.821, 4.694], [10.694, 3.876, 10.553], [1.773, 0.203, 10.41], [10.095, 9.946, 1.849], [5.556, 8.941, 8.829], [10.785, 9.528, 4.653], [10.343, 4.872, 1.939], [1.135, 6.732, 1.678], [4.849, 4.521, 10.384], [10.987, 10.912, 7.155], [8.673, 4.886, 4.339], [6.781, 6.852, 10.883], [0.655, 9.011, 11.111], [10.73, 8.135, 8.428], [4.17, 8.983, 6.266], [1.59, 1.53, 4.367], [10.261, 1.039, 9.438], [5.796, 4.421, 4.018]], "Sr": [[7.417, 3.802, 1.133], [8.85, 1.47, 5.226], [4.797, 10.992, 0.174]]}}, "run_times": ["melt and quench on the learned potential PET-MAD-S 1.6 (with VASP's single points, to correct its pressure), 6 runs (103 to 105 atoms): 6,170 to 10,568 s each on 4 vCPUs (AMD EPYC).", "r²SCAN+rVV10 relaxation in VASP, 6 runs (103 to 105 atoms): 474 to 2,387 s each on 16 vCPUs (AMD EPYC, Intel Xeon).", "r²SCAN response to a field in VASP, 4 runs (103 atoms): 1,513 to 2,210 s each on 16 vCPUs (AMD EPYC).", "r²SCAN response to a field in VASP (again, by damped steps, as the Born charges had missed their sum rule), 2 runs (103 atoms): 937 to 1,773 s each on 16 vCPUs (AMD EPYC, Intel Xeon).", "r²SCAN+rVV10 force constants in VASP, 4 runs (103 atoms): 693 to 1,012 s each on 16 vCPUs (AMD EPYC).", "r²SCAN+rVV10 elastic constants in VASP, 6 runs (103 to 105 atoms): 956 to 1,735 s each on 16 vCPUs (AMD EPYC, Intel Xeon).", "HSE06 levels in VASP, 4 runs (103 atoms): 143 to 251 s each on 16 vCPUs (AMD EPYC, Intel Xeon).", "r²SCAN optical spectrum in VASP, 4 runs (103 atoms): 597 to 1,198 s each on 16 vCPUs (AMD EPYC, Intel Xeon)."]}